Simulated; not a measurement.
{"title": "HF breaking the last Si–N back bond of (*N)SiF₃, with a neighbouring group of the surface as the proton's relay, on amorphous Si₃N₄ with 4.3 NH₂ and 4.3 NH per nm² (after 2 HF), at site 1", "sort": "cleavage of the last back bond", "process": "chemical etching, by neutral molecules or atoms in a vacuum, with no ions, light or solvent", "equation": "(*N)SiF₃ + HF(g) → *NH + SiF₄(g)", "notation": "A star marks an atom that is bound to the rest of the solid, a dot a dangling bond, and (g) one molecule or atom in the gas.", "surface": "amorphous Si₃N₄ with 4.3 NH₂ and 4.3 NH per nm². On the reacting Si atom, F took the place of NH₂. The surface had already been through (*N)₃SiF + HF(g) → (*N)₂SiF₂ + *NH. Then came (*N)₂SiF₂ + HF(g) → (*N)SiF₃ + *NH. Each earlier step gave the lowest such product that a search found, whatever its barrier. The values are those of this slab's site 1 alone, and a glass's other sites can differ widely, even with the same formula.", "molecules": ["HF, hydrogen fluoride"], "series": [{"series": "A molecule breaks one of a surface atom's bonds (the etchant: HF; the surface: amorphous Si₃N₄ with 4.3 NH₂ and 4.3 NH per nm²; the site: 1; the bond: to *N (a back bond); the atom's end groups: F₃; the atom's bonds to the solid: 1; the earlier steps: 2 × HF)", "what_changes": "the proton's relay", "here": "a group of the surface"}, {"series": "A molecule breaks one of a surface atom's bonds (the etchant: HF; the proton's relay: a group of the surface; the atom's end groups: F₃; the atom's bonds to the solid: 1; the earlier steps: 2 × HF; the kind of bond: one to the solid)", "what_changes": "the surface and its site", "here": "amorphous Si₃N₄ with 4.3 NH₂ and 4.3 NH per nm²; site 1; (*N)SiF₃; bond to *N (a back bond)"}, {"series": "A molecule breaks one of a surface atom's bonds (the etchant: HF; the proton's relay: a group of the surface; the surface: amorphous Si₃N₄ with 4.3 NH₂ and 4.3 NH per nm²; the site: 1; the atom's end groups at first: F; the kind of bond: one to the solid; the earlier steps' gas: HF)", "what_changes": "the number of earlier steps on that atom", "here": "2, (*N)SiF₃, bond to *N (a back bond)"}], "method": {"slab": "The slab was cut from a glass that learned NEP potentials quenched from the melt, and that r²SCAN+rVV10 relaxed to zero stress. Its lower part is held, and the cut bonds there are capped with H. The learned PET-MAD-S 1.6 annealed both the glass and the slab's top, and r²SCAN+rVV10 then chose among several forms. For this record DFT relaxed all but the 39 held atoms of the slab's 107 (Si₃₁N₄₅H₂₈F₃), in a periodic cell of 10.73 by 10.87 Å at 87° (1.16 nm²) that is 25 Å high. The cell's sides and the held atoms' places were set beforehand, with our DFT code, another plane-wave PAW code.", "dft": "Plane-wave PAW DFT in VASP 6.6.1, with a cutoff of 500 eV, the Γ point alone, Gaussian smearing of 0.01 eV and a dipole correction. Each gas is one molecule in a box, at the same cutoff. The PAW datasets are VASP's F_GW_new, H_GW, N_GW_new and Si, whose projectors are applied in real space on slabs. Structures were converged on r²SCAN+rVV10's own forces, to 0.03 eV/Å unless a doubt says otherwise, by our optimiser, in which a learned potential only chooses the next point. Each energy is then a single point from a fresh start, with its total moment held at a whole number. Where a closed shell on a slab had orbitals that polarise easily, or a narrow gap, a start with opposed moments was tried too, and a triplet if that won, if the gap was narrow or, in r²SCAN+rVV10, if one atom had filled and empty levels close together. A molecule with a small gap was tried at other total moments. Other methods began from r²SCAN+rVV10's moments, and on a slab kept an open shell's total. The lowest state is given, and that search can miss a lower one. The values in HSE06-D3(BJ), rev-vdW-DF2 and RPBE are such single points on r²SCAN+rVV10's structures, and not those methods' own minima or saddles. RPBE has no dispersion term, so can put a state that dispersion binds, as it does a large adsorbed molecule, far too high. Short launches in RPBE start each run, seed its spins, and print the charges of r²SCAN+rVV10's orbitals, which they then hold still. Their energies and forces, of which VASP can warn, aren't used. HSE06's exact exchange is on VASP's coarser grid (PRECFOCK = Fast), which by an estimate puts about 1% of such cases off by 0.02 to 0.05 eV, or over 10% of a small value.", "search": "Paths were searched with the potential PET-MAD (PET-MAD-S 1.6, learned from r²SCAN without spin), with D3(BJ) added. From 1 choice of reacting atoms it relaxed 151 poses with the bonds half made, tried to climb from 1 of them to saddles, and drove the bonds from 16 other starts, and found 7 paths, repeats included. 4 of the lowest paths were then tried in DFT. The record gives one that runs downhill from the gas if there is one, and otherwise the lowest, preferring those without side reactions. Each saddle has a negative curvature in DFT, and was followed down on both sides. A lower path, or another reaction altogether, may exist. Any barrier between the gas and the path's start wasn't searched for in DFT. Beside those counts, a second search from 21 new starts, with another learned potential, offered DFT two further paths. The path that is given came from it. The lowest product was also sought by a second search, from new starts. Paths were only sought at the bonds that have a relay nearby, but products at any of the site's like bonds. Adsorbed forms were then sought again, by 114 relaxations on PET-MAD, this time also keeping those in which a proton passes to a base. Some began on the nearby NH₂ groups, which was only tried for hydrogen halides. DFT relaxed 1 of the new forms.", "zero_point_terms": "They are harmonic, from the vibrations of 12 atoms at and around the reacting bonds, with all the others held. DFT's are from central differences of 0.03 Å, which soften the turning of an X–H, so that a free H₂'s or HF's reads up to about 200i cm⁻¹. "}, "known_errors": ["Where 17 saddles from the same search were set against experiments, mostly for small molecules on silicon and metals, r²SCAN+rVV10's energy from the gas was off by 0.38 eV on average (70% of their mean size), and too low in 16. Against seven measured activation energies of eliminations from silanes, halodisilanes and germanes in the gas, r²SCAN+rVV10 with zero-point terms was off by 0.18 eV on average (8%), and missed our mark on the changes between like reactions (0.28 eV off, or about 100% of their mean size). On those molecules ωB97M-V (7%) and CCSD(T) (5%) met our marks. The highest step of one atom's removal didn't predict the measured activation energies of eight whole etches of Si and SiO₂, and missed our mark. Three of those, all by halogens or their atoms, had a stage for which no path to a stable product was found, and the other five were off by 0.8 eV on average (about 80%). These checks, and any counts of repeated searches, are from calculations in our DFT code, another code. The quickest 26 of 28 steps that were searched afresh in both codes had the same sort of outcome, though in one a search found only a part of the path. Their r²SCAN+rVV10 barriers and other energies differed by a mean 0.018 eV (under 2%), and by at most 0.05 eV but for two reaction energies (0.13 and 0.28 eV), whose searches probably found different products. The other 2 weren't compared.", "In a random 44 steps with a whole barrier, a harder search from another seed moved that by a mean 0.04 eV (3%), and lowered no highest saddle by over 0.05 eV, but in two it found only a barrier 0.3 or 0.5 eV (5 or 48%) higher. Of eight with a partial or stray path, it lowered one by 1.05 eV (75% of those barriers' mean). Of 11 with no barrier, it gave a saddle in one. ", "Energies are electronic ones, extrapolated to no smearing, with no zero-point, thermal or entropy terms and no spin–orbit coupling. They hold for this slab and coverage, and the slab's size wasn't varied for this case.", "A lower adsorbed form may still lie nearby. ", "A surface that earlier steps prepared may not be in its lowest form. "], "doubts": ["This is one patch of 1.2 nm² of one glass, whose sites differ from each other and from other patches'. Its top has tetrahedra that share an edge, which may be unusually reactive.", "Some of these results are doubtful; see the notes after them."], "reacting_bonds": {"mechanism_searched": "The reacting Si atom gains F, and the N atom from which it parts gains H. The proton goes by way of a neighbouring group of the surface, which takes it and gives up one of its own.", "site_and_mechanism": "by a relay", "bonds_to_form": ["Si71–F108", "N72–H109", "N70–H90"], "bonds_to_break": ["F108–H109", "N72–H90", "Si71–N70"]}, "outcome": "Two saddles were found on the path. After that the new bonds are made, but what leaves had to be dragged off, and fell back when it was let go, so the path's end is no minimum.", "values": [{"quantity": "barrier", "definition": "The energy of saddle 2 less that of intermediate 1. It's the path's largest rise from a minimum to a later saddle.", "eV": {"r²SCAN+rVV10": 2.58, "HSE06-D3(BJ)": 2.63, "rev-vdW-DF2": 2.45, "RPBE": 2.5}, "agreement": "The slab's 3 methods with dispersion span 0.18 eV, or 7% of r²SCAN+rVV10's value.", "zero_point_term_to_add_eV": {"r²SCAN+rVV10": -0.17}}, {"quantity": "saddle's energy from the gas", "definition": "The energy of saddle 2 less that of the reactants apart. It's negative where the saddle lies below the gas's level.", "eV": {"r²SCAN+rVV10": 1.54, "HSE06-D3(BJ)": 1.74, "rev-vdW-DF2": 1.53, "RPBE": 1.97}, "agreement": "The slab's 3 methods with dispersion agree on the sign, and span 0.21 eV, or 14% of r²SCAN+rVV10's value. RPBE, without dispersion, has the same sign as r²SCAN+rVV10.", "zero_point_term_to_add_eV": {"r²SCAN+rVV10": -0.03}}, {"quantity": "adsorption energy", "definition": "The energy of the adsorbed complex less that of the reactants apart. It's negative where the gas binds, before it reacts. Only places near the reacting sites were searched.", "eV": {"r²SCAN+rVV10": -0.81, "HSE06-D3(BJ)": -0.74, "rev-vdW-DF2": -0.76, "RPBE": -0.4}, "agreement": "The slab's 3 methods with dispersion agree on the sign, and span 0.07 eV, or 9% of r²SCAN+rVV10's value. RPBE, without dispersion, has the same sign as r²SCAN+rVV10.", "zero_point_term_to_add_eV": {"r²SCAN+rVV10": 0.07}}, {"quantity": "reaction energy", "definition": "The energy of the products apart less that of the reactants apart. It's negative where the step releases energy. The surface after was relaxed from this path's end, and may not be in its lowest form.", "eV": {"r²SCAN+rVV10": 0.04, "HSE06-D3(BJ)": 0.23, "rev-vdW-DF2": 0.07, "RPBE": -0.4}, "agreement": "The slab's 3 methods with dispersion agree on the sign, and span 0.19 eV. RPBE, without dispersion, has the opposite sign to r²SCAN+rVV10.", "zero_point_term_to_add_eV": {"r²SCAN+rVV10": 0.07}}, {"quantity": "reaction energy to the lowest product found", "definition": "The same equation's energy, to the lowest product of a separate search over sites and conformers, which a learned potential proposed and DFT relaxed. No path to that product was calculated. This case's series take this value. Its route or site: by a relay. In it N70 is bonded to H90, Si69 and Si60; N72 is bonded to H109, Si69 and Si59; H90 is bonded to N70; H109 is bonded to N72.", "eV": {"r²SCAN+rVV10": -0.14, "HSE06-D3(BJ)": 0.03, "rev-vdW-DF2": -0.11, "RPBE": -0.52}, "agreement": "The slab's 3 methods with dispersion lie on both sides of zero, and span 0.17 eV, or 121% of r²SCAN+rVV10's value. RPBE, without dispersion, has the same sign as r²SCAN+rVV10."}], "rate_constants": {"about": "log₁₀ of rates in s⁻¹ over one saddle at one site, by harmonic transition-state theory. Each takes its method's energies, and r²SCAN+rVV10's quantum vibrations of the atoms that the zero-point terms cover, with those under 50 cm⁻¹ raised to that. The spread is that of the methods with dispersion. It isn't the whole error, since tunnelling, other paths, anharmonic motion and the other atoms' entropy are left out. None is given where a barrier is too low for the theory, or from a molecule that the method binds by under 3kT. They haven't been checked against measurements, and aren't rates of growth or etching.", "tables": [{"of": "From the gas over saddle 2. It's for a free site and an ideal gas at 1 Torr, and holds while adsorbed molecules mostly desorb again. None is given where they would mostly fill the site.", "rates": [{"celsius": 250, "log10_per_second": {"r²SCAN+rVV10": -11.9, "HSE06-D3(BJ)": -13.8, "rev-vdW-DF2": -11.8, "RPBE": -16.0}, "spread_in_decades": 2.0}, {"celsius": 600, "log10_per_second": {"r²SCAN+rVV10": -6.1, "HSE06-D3(BJ)": -7.2, "rev-vdW-DF2": -6.0, "RPBE": -8.5}, "spread_in_decades": 1.2}]}, {"of": "From intermediate 1 over saddle 2.", "rates": [{"celsius": 25, "log10_per_second": {"r²SCAN+rVV10": -28.0, "HSE06-D3(BJ)": -28.8, "rev-vdW-DF2": -25.8, "RPBE": -26.8}, "spread_in_decades": 3.0}, {"celsius": 250, "log10_per_second": {"r²SCAN+rVV10": -10.3, "HSE06-D3(BJ)": -10.8, "rev-vdW-DF2": -9.1, "RPBE": -9.6}, "spread_in_decades": 1.7}, {"celsius": 600, "log10_per_second": {"r²SCAN+rVV10": -0.9, "HSE06-D3(BJ)": -1.2, "rev-vdW-DF2": -0.2, "RPBE": -0.5}, "spread_in_decades": 1.0}]}]}, "notes": ["Where two minima follow each other on the path, the saddle between them wasn't located. They can differ in conformation or in bonding."], "states": {"about": "All of these are r²SCAN+rVV10's, unless a key names another method. An atom's number is its place in the cell, and a bonded neighbour is any atom within about 1.3 times the sum of the covalent radii, which at a saddle can be a mere contact. Energies count from the surface before the step, with any arriving gas far away. An imaginary wavenumber is from DFT's curvature along a direction that the optimiser's model gave, so its size is roughly a lower limit. Stiff vibrations are the harmonic ones above 1300 cm⁻¹, of the atoms around the reacting bonds alone. A slab's gap and edges are those of the whole thin slab at its k-points, surface states and underside included, so they aren't the material's own. Where a molecule has no bound empty level, its LUMO is a state of its box. The dipole is the whole cell's, and is positive where its positive end is on top. Bader's charges are from VASP's smooth valence density, in basins that critic2 found, and in tests lay up to 0.23 e from those of our DFT code (about 6% of Si's, and 10% of H's). ", "in_order": [{"state": "the surface before the step", "is": "a minimum", "lengths_Å": {"N70–H90": 3.5, "N72–H90": 1.01, "Si71–N70": 1.67}, "stiff_vibrations_per_cm": [3553], "bonded_neighbours_Å": {"N70": "Si71 1.67, Si69 1.72, Si60 1.78", "Si71": "F103 1.58, F104 1.58, F106 1.58, N70 1.67", "N72": "H90 1.01, Si69 1.74, Si59 1.76", "H90": "N72 1.01"}, "bader_charges_e": {"N70": -2.32, "Si71": 3.25, "N72": -1.95, "H90": 0.42}, "gap_eV": {"r²SCAN+rVV10": 3.96, "HSE06-D3(BJ)": 4.66}, "band_edges_from_the_vacuum_eV": {"r²SCAN+rVV10": {"highest_filled": -5.13, "lowest_empty": -1.17}, "HSE06-D3(BJ)": {"highest_filled": -5.77, "lowest_empty": -1.1}}, "dipole_e_Å": 0.1}, {"state": "the arriving gas", "is": "a molecule of HF", "lengths_Å": {"F108–H109": 0.92}, "stiff_vibrations_per_cm": [4055], "bonded_neighbours_Å": {"F108": "H109 0.92", "H109": "F108 0.92"}, "bader_charges_e": {"F108": -0.77, "H109": 0.77}, "homo_lumo_gap_eV": {"r²SCAN+rVV10": 9.72, "HSE06-D3(BJ)": 10.73}}, {"state": "the adsorbed complex", "is": "a minimum off the path, the lowest that was found with the gas whole, which may lie at another site", "energy_eV": -0.81, "lengths_Å": {"F108–H109": 1.01, "H109–N72": 1.53, "H109–Si59": 2.53}, "stiff_vibrations_per_cm": [2351, 3512], "bonded_neighbours_Å": {"Si59": "N55 1.70, N49 1.72, N50 1.73, N72 1.80", "N72": "H90 1.01, Si69 1.78, Si59 1.80", "F108": "H109 1.01", "H109": "F108 1.01"}, "bader_charges_e": {"Si59": 3.07, "N72": -1.9, "F108": -0.81, "H109": 0.71, "sum over the atoms from the gas": -0.11}, "gap_eV": {"r²SCAN+rVV10": 4.04, "HSE06-D3(BJ)": 4.79}, "dipole_e_Å": -0.04}, {"state": "the path's start", "is": "a minimum", "energy_eV": -0.38, "lengths_Å": {"Si71–F108": 3.84, "N72–H109": 1.59, "N70–H90": 3.07, "F108–H109": 0.99, "N72–H90": 1.02, "Si71–N70": 1.66}}, {"state": "saddle 1", "is": "a saddle", "energy_eV": -0.05, "lengths_Å": {"Si71–F108": 2.26, "N72–H109": 1.27, "N70–H90": 2.96, "F108–H109": 1.17, "N72–H90": 1.02, "Si71–N70": 1.7}, "angles_deg": {"H109–F108–Si71": 110, "N70–Si71–F108": 86, "F108–H109–N72": 151, "H90–N72–H109": 99, "N72–H90–N70": 78, "Si71–N70–H90": 82}, "imaginary_wavenumber_per_cm": 509, "stiff_vibrations_per_cm": [1432, 1575, 3399], "bonded_neighbours_Å": {"N70": "Si71 1.70, Si69 1.71, Si60 1.77", "Si71": "F104 1.58, F103 1.59, F106 1.62, F108 2.26, N70 1.70", "N72": "H90 1.02, H109 1.27, Si59 1.82, Si69 1.84", "H90": "N72 1.02", "F108": "H109 1.17, Si71 2.26", "H109": "F108 1.17, N72 1.27"}, "bader_charges_e": {"N70": -2.31, "Si71": 3.25, "N72": -1.86, "H90": 0.44, "F108": -0.79, "H109": 0.63}, "gap_eV": {"r²SCAN+rVV10": 4.14, "HSE06-D3(BJ)": 4.94}, "dipole_e_Å": -0.25}, {"state": "intermediate 1", "is": "a minimum", "energy_eV": -1.03, "lengths_Å": {"Si71–F108": 1.69, "N72–H109": 1.02, "N70–H90": 3.03, "F108–H109": 2.59, "N72–H90": 1.02, "Si71–N70": 1.75}, "stiff_vibrations_per_cm": [1564, 3426, 3503], "bonded_neighbours_Å": {"N70": "Si69 1.69, Si60 1.74, Si71 1.75", "Si71": "F104 1.62, F103 1.64, F106 1.69, F108 1.69, N70 1.75", "N72": "H109 1.02, H90 1.02, Si59 1.87, Si69 1.89", "H90": "N72 1.02", "F108": "Si71 1.69", "H109": "N72 1.02"}, "bader_charges_e": {"N70": -2.3, "Si71": 3.28, "N72": -1.72, "H90": 0.49, "F108": -0.87, "H109": 0.48}, "gap_eV": {"r²SCAN+rVV10": 4.17, "HSE06-D3(BJ)": 4.98}, "dipole_e_Å": -0.4}, {"state": "saddle 2", "is": "a saddle", "energy_eV": 1.54, "lengths_Å": {"Si71–F108": 1.67, "N72–H109": 1.02, "N70–H90": 1.35, "F108–H109": 2.56, "N72–H90": 1.53, "Si71–N70": 1.82}, "angles_deg": {"H109–F108–Si71": 103, "N70–Si71–F108": 91, "F108–H109–N72": 107, "H90–N72–H109": 107, "N72–H90–N70": 128, "Si71–N70–H90": 94}, "imaginary_wavenumber_per_cm": 1611, "stiff_vibrations_per_cm": [1699, 3502], "bonded_neighbours_Å": {"N70": "H90 1.35, Si69 1.75, Si71 1.82, Si60 1.85", "Si71": "F104 1.60, F103 1.63, F108 1.67, F106 1.68, N70 1.82", "N72": "H109 1.02, Si59 1.80, Si69 1.81", "H90": "N70 1.35, Si69 1.76", "F108": "Si71 1.67", "H109": "N72 1.02"}, "bader_charges_e": {"N70": -2.14, "Si71": 3.27, "N72": -1.85, "H90": 0.44, "F108": -0.86, "H109": 0.47}, "gap_eV": {"r²SCAN+rVV10": 4.16, "HSE06-D3(BJ)": 5.03}, "dipole_e_Å": -0.47, "other_bonds_since_the_reactants": "Si69–H90 formed"}, {"state": "intermediate 2", "is": "a minimum", "energy_eV": -0.86, "lengths_Å": {"Si71–F108": 1.67, "N72–H109": 1.01, "N70–H90": 1.03, "F108–H109": 2.9, "N72–H90": 3.33, "Si71–N70": 1.84}}, {"state": "the path's end", "is": "no minimum, but the point to which the atoms were dragged", "energy_eV": -0.21, "lengths_Å": {"Si71–F108": 1.56, "N72–H109": 1.01, "N70–H90": 1.02, "F108–H109": 3.52, "N72–H90": 3.18, "Si71–N70": 3.68}}, {"state": "the surface after the step", "is": "a minimum", "lengths_Å": {"N72–H109": 1.01, "N70–H90": 1.01, "N72–H90": 3.19}, "stiff_vibrations_per_cm": [3543, 3544], "bonded_neighbours_Å": {"N70": "H90 1.01, Si69 1.72, Si60 1.75", "N72": "H109 1.01, Si69 1.75, Si59 1.76", "H90": "N70 1.01", "H109": "N72 1.01"}, "bader_charges_e": {"N70": -1.99, "N72": -1.96, "H90": 0.44, "H109": 0.42}, "gap_eV": {"r²SCAN+rVV10": 3.64, "HSE06-D3(BJ)": 4.23}, "band_edges_from_the_vacuum_eV": {"r²SCAN+rVV10": {"highest_filled": -4.49, "lowest_empty": -0.84}, "HSE06-D3(BJ)": {"highest_filled": -5.14, "lowest_empty": -0.91}}, "dipole_e_Å": 0.51}, {"state": "the leaving gas", "is": "a molecule of SiF₄", "lengths_Å": {"Si71–F108": 1.56}, "bonded_neighbours_Å": {"Si71": "F106 1.56, F104 1.56, F103 1.56, F108 1.56", "F108": "Si71 1.56"}, "bader_charges_e": {"Si71": 3.3, "F108": -0.82}, "homo_lumo_gap_eV": {"r²SCAN+rVV10": 10.5, "HSE06-D3(BJ)": 11.51}}]}, "structures": {"about": "Positions in Å of the reacting groups and the atoms that hold them, with the vacuum along +z. The minima and saddles are r²SCAN+rVV10's. The slab is periodic in its plane, so two bonded atoms may be printed a cell apart.", "the path's start": "Si59 -0.07 8.60 12.45; Si60 4.50 10.64 12.22; Si69 2.22 9.32 12.85; N70 3.28 10.49 13.53; Si71 3.56 10.86 15.13; N72 0.97 8.61 13.92; H90 0.67 9.29 14.63; F103 4.84 10.17 15.73; F104 2.33 10.51 16.05; F106 3.83 12.42 15.30; F108 2.56 7.16 15.31; H109 1.86 7.61 14.77", "saddle 1": "Si59 -0.07 8.60 12.42; Si60 4.50 10.65 12.24; Si69 2.25 9.38 12.75; N70 3.27 10.51 13.51; Si71 3.57 10.61 15.18; N72 0.96 8.76 13.91; H90 0.63 9.57 14.43; F103 4.85 9.87 15.75; F104 2.30 10.73 16.11; F106 4.12 12.13 15.29; F108 2.87 8.45 15.28; H109 1.84 8.34 14.72", "saddle 2": "Si59 -0.05 8.68 12.43; Si60 4.46 10.69 12.26; Si69 2.32 9.33 12.57; N70 3.15 10.52 13.54; Si71 3.87 10.44 15.21; N72 1.04 9.04 13.82; H90 1.89 10.30 13.97; F103 5.49 10.25 15.29; F104 2.88 10.63 16.45; F106 4.11 12.10 15.13; F108 3.68 8.79 15.26; H109 1.22 8.46 14.63", "the surface after the step": "Si59 -0.07 8.59 12.48; Si60 4.47 10.63 12.27; Si69 2.21 9.28 12.94; N70 3.33 10.42 13.58; N72 0.90 8.70 13.94; H90 2.87 11.21 14.01; H109 1.01 7.95 14.60"}, "notes_on_the_results": {"doubts": ["The path's start lies 0.44 eV above the adsorbed complex. No path up to it was converged, so a higher saddle may lie there."]}, "run_times": ["r²SCAN+rVV10 relaxation in VASP, with the learned potential PET-MAD choosing the steps (103 atoms): 862 s on 16 vCPUs (AMD EPYC).", "r²SCAN+rVV10 single point in VASP, after a rough start in RPBE, 25 runs (103 to 109 atoms): 154 to 254 s each on 32 vCPUs (AMD EPYC, Intel Xeon).", "search for the lowest product with the learned potential PET-MAD and D3(BJ), 4 runs (105 to 109 atoms): 372 to 853 s each on 16 vCPUs (AMD EPYC, Intel Xeon).", "r²SCAN+rVV10 relaxation in VASP, with the learned potential PET-MAD choosing the steps, 18 runs (103 to 109 atoms): 178 to 555 s each on 32 vCPUs (AMD EPYC, Intel Xeon).", "r²SCAN+rVV10 relaxation of a molecule in VASP, with the learned potential PET-MAD choosing the steps, 3 runs (2 to 5 atoms): 100 to 136 s each on 8 vCPUs (AMD EPYC).", "r²SCAN+rVV10 single point of a molecule in VASP, after a rough start in RPBE, 3 runs (2 to 5 atoms): 82 to 112 s each on 8 vCPUs (AMD EPYC).", "relaxations with the learned potential PET-MAD and D3(BJ) (107 atoms): 586 s on 8 vCPUs (AMD EPYC).", "search for the step's paths with the learned potential PET-MAD and D3(BJ) (109 atoms): 4,661 s on 16 vCPUs (AMD EPYC).", "starts for a second search with the learned potential PET-MAD and D3(BJ) (109 atoms): 321 s on 8 vCPUs (Intel Xeon).", "searches for saddles and their ends with a learned potential, and not DFT (109 atoms): 71 s on one shared H100.", "single points on a second search's paths with the learned potential PET-MAD and D3(BJ) (109 atoms): 639 s on 4 vCPUs (AMD EPYC).", "r²SCAN+rVV10 search for saddles and their ends in VASP, with the learned potential PET-MAD choosing the steps (109 atoms): 7,258 s on 32 vCPUs (AMD EPYC).", "first guesses at the step's saddles with the learned potential PET-MAD and D3(BJ) (109 atoms): 605 s on 16 vCPUs (AMD EPYC).", "relaxations with a learned potential, and not DFT (104 atoms): 17 s on one shared H100.", "checks of the proposed structures with the learned potential PET-MAD and D3(BJ) (109 atoms): 64 s on 8 vCPUs (Intel Xeon).", "rev-vdW-DF2 single point in VASP, after a rough start in RPBE, 7 runs (104 to 109 atoms): 109 to 138 s each on 16 vCPUs (AMD EPYC, Intel Xeon).", "RPBE single point in VASP, after a rough start in RPBE, 7 runs (104 to 109 atoms): 78 to 153 s each on 16 vCPUs (AMD EPYC, Intel Xeon).", "HSE06-D3(BJ) single point in VASP, after a rough start in RPBE, 7 runs (104 to 109 atoms): 208 to 299 s each on 32 vCPUs (AMD EPYC, Intel Xeon).", "rev-vdW-DF2 single point of a molecule in VASP, after a rough start in RPBE, 2 runs (2 to 5 atoms): 32 to 34 s each on 8 vCPUs (AMD EPYC).", "RPBE single point of a molecule in VASP, after a rough start in RPBE, 2 runs (2 to 5 atoms): 15 to 20 s each on 8 vCPUs (AMD EPYC).", "HSE06-D3(BJ) single point of a molecule in VASP, after a rough start in RPBE, 2 runs (2 to 5 atoms): 27 to 30 s each on 8 vCPUs (AMD EPYC).", "r²SCAN+rVV10 force constants by finite differences in VASP, 6 runs (104 to 109 atoms): 2,223 to 4,445 s each on 32 vCPUs (AMD EPYC, Intel Xeon).", "r²SCAN+rVV10 force constants by finite differences in VASP, 2 runs (2 to 5 atoms): 263 to 644 s each on 8 vCPUs (AMD EPYC).", "search for adsorbed complexes with the learned potential PET-MAD and D3(BJ) (109 atoms): 847 s on 16 vCPUs (AMD EPYC)."]}